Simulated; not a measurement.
{"formula": "Sr2Cu2ZnO2Se2", "space_group": "I4/mmm", "property": "electronic permittivity and Born charges", "method": {"name": "HSE06 perturbation theory, with the ions held, on the structure from r²SCAN", "program": "dft", "known_error": "In our tests of HSE06 on 19 crystals without moments, the electronic permittivity was typically 2% from the measured one, and at worst 35% too low."}, "notes": ["The indices and the reflectance, at normal incidence, hold well below the gap and above the vibrations, and the polarisability is by Clausius and Mossotti's relation. A single permittivity is a mean over directions, and the single index and the reflectance follow from the mean electronic permittivity. The principal indices are listed lowest first, and the birefringence is their spread.", "Tensors have x along a and y in the plane of a and b, and a Born tensor is that of the atom at its site's listed position, with a row for each direction of the field.", "The structure's stability wasn't tested in HSE06.", "The remaining notes are on the crystal's structure and ground state.", "r²SCAN binds monovalent Cu in oxides too weakly against divalent Cu and the metal, by about 0.1 eV for each Cu atom in our test against measurement. So it makes Cu₂O unstable against CuO and Cu, though the real one is stable.", "r²SCAN puts Cu's and Ag's filled d levels too high, so such a compound's gap is typically 0.6 to 1.1 eV too narrow, and can close."], "caution": "Some of these results are doubtful; see the notes after them.", "structure": {"cell": {"a": 4.051, "c": 18.444}, "sites": [["Sr", "4e", 0, 0, 0.4121], ["Cu", "4d", 0, 0.5, 0.25], ["Zn", "2a", 0, 0, 0], ["O", "4c", 0, 0.5, 0], ["Se", "4e", 0, 0, 0.1699]], "relaxed_in": "r²SCAN", "starting_structure": "a calculated one from the Alexandria database"}, "values": {"electronic_permittivity": 5.93, "refractive_index": 2.44, "principal_refractive_indices": [2.405, 2.45, 2.45], "birefringence": 0.046, "reflectance_below_the_gap": 0.175, "electronic_polarisability_Å3_per_formula_unit": 22.5, "electronic_permittivity_tensor": [[6.0, 0, 0], [0, 6.0, 0], [0, 0, 5.78]], "born_charges_e": [{"site": "Sr", "mean": 2.73, "tensor": [[2.56, 0, 0], [0, 2.56, 0], [0, 0, 3.07]]}, {"site": "Cu", "mean": 0.89, "tensor": [[1.06, 0, 0], [0, 1.06, 0], [0, 0, 0.55]]}, {"site": "Zn", "mean": 2.47, "tensor": [[2.46, 0, 0], [0, 2.46, 0], [0, 0, 2.49]]}, {"site": "O", "mean": -2.7, "tensor": [[-2.38, 0, 0], [0, -2.86, 0], [0, 0, -2.86]]}, {"site": "Se", "mean": -2.15, "tensor": [[-2.22, 0, 0], [0, -2.22, 0], [0, 0, -2.0]]}]}, "ground_state": {"method": "r²SCAN", "program": "dft", "energy_above_hull_meV_per_atom": 20, "magnetic_order": "none"}, "notes_on_the_results": {"notes": ["Those differ slightly, which adds to the error of any difference between the runs, and can by itself fail a check.", "The field's k-mesh was a little too coarse. So HSE06's response is corrected by two thirds of the change that r²SCAN shows from that mesh to a converged one, since HSE06's electronic permittivity changed by about that share in our tests. Uncorrected, the mean electronic permittivity is 5.84.", "Where the gap without exact exchange is narrow or closed, as it is here, HSE06's electronic permittivity can be far off."]}, "run_times": {"this_property": ["HSE06 single point (9 atoms, 64 k-points): 10 s on 16 vCPUs (AMD EPYC).", "HSE06 DFPT permittivity and Born charges with their ground state (9 atoms, 64 k-points): 20 min on 16 vCPUs (Intel Xeon).", "r²SCAN DFPT permittivity and Born charges with their ground state (9 atoms, 64 k-points): 2.6 min on 4 vCPUs (Intel Xeon).", "r²SCAN DFPT permittivity and Born charges with their ground state (9 atoms, 144 k-points, 576-point k-mesh for the density and further k-points of its own for the field's response): 33 s on 16 vCPUs (AMD EPYC).", "Together these used 5.6 vCPU-hours."]}}